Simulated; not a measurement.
{"formula": "ScCuAl2", "space_group": "Cmcm", "property": "relaxed structure and formation energy", "method": {"name": "r²SCAN", "program": "dft", "known_error": "On alloys and other crystals with few anions or none in our tests, it missed measured formation enthalpies by 0.05 eV per atom and volumes by 1.5% on average. Its competing phases and elements may have used any of our builds. Put on one zero, their energies agreed within 0.13 meV per atom in nine of ten, but about one magnetic run in fifty ended in another state."}, "notes": ["A learned potential took the relaxation's first steps, and DFT finished it. No distortion of lower symmetry was looked for, except any that an order of spins or orbitals brings, so the crystal may be unstable against one.", "The hull is built from a list of measured and predicted phases of these elements, in the same method. Most of those were relaxed by a learned potential and then loosely by DFT, which in a few left the potential's cell as it was.", "In our tests the cohesive energies of 22 transition metals missed by 0.4 eV per atom on average, and a compound carries its elements' errors in proportion.", "The states at the Fermi level are averaged over about 0.1 eV.", "The formation energy is relative to hcp Sc (ferromagnetic in r²SCAN, unlike the real metal; the moments lower that metal by about 40 meV per Sc atom), fcc Cu and fcc Al.", "Our list of phases has no other structure of this formula, so none was compared."], "values": {"formation_energy_eV_per_atom": -0.479, "energy_above_hull_meV_per_atom": 0, "cohesive_energy_eV_per_atom": 4.26, "band_gap_eV": 0.0, "states_at_fermi_level_per_eV_per_atom": 0.44, "unenhanced_sommerfeld_coefficient_mJ_per_K2_per_mol_of_atoms": 1.04, "density_g_per_cm3": 4.15, "volume_Å3_per_atom": 16.27, "magnetic_order": "none", "dimensions_of_bonding": 3, "is_polar": false, "nearest_neighbours_Å": {"Cu–Al": 2.47, "Sc–Cu": 2.72}, "neighbours": {"Sc": "3 Cu (1 at 2.72 and 2 at 2.93 Å), 10 Al (4 at 2.92, 2 at 3.09 and 4 at 3.16 Å) and 2 Sc at 3.59 Å [2 more Cu at 3.58 Å]", "Cu": "6 Al (2 at 2.47 and 4 at 2.52 Å) and 3 Sc (1 at 2.72 and 2 at 2.93 Å)", "Al": "3 Cu (1 at 2.47 and 2 at 2.52 Å), 4 Al (1 at 2.63, 1 at 2.75 and 2 at 3.04 Å) and 5 Sc (2 at 2.92, 1 at 3.09 and 2 at 3.16 Å)"}, "shortest_distances_of_other_pairs_Å": {"Cu–Cu": 3.96}, "lowest_mixture_of_other_formulas": [{"formula": "Sc2Cu6Al5", "space_group": "Pm-3", "share_of_atoms": 0.464, "formation_energy_eV_per_atom": -0.411, "structure_is_by_analogy": true}, {"formula": "ScAl2", "space_group": "Fd-3m", "share_of_atoms": 0.321, "formation_energy_eV_per_atom": -0.53, "structure_is_from": "the Materials Project"}, {"formula": "Sc2CuAl3", "space_group": "R-3m", "share_of_atoms": 0.214, "formation_energy_eV_per_atom": -0.518, "structure_is_from": "our own calculations"}], "energy_above_that_mixture_meV_per_atom": -6}, "structure": {"cell": {"a": 4.072, "b": 9.644, "c": 6.627}, "sites": [["Sc", "4c", 0, 0.0714, 0.25], ["Cu", "4c", 0, 0.7895, 0.25], ["Al", "8f", 0, 0.3617, 0.0513]], "relaxed_in": "r²SCAN", "before_relaxation": {"source": "a calculated one from the Alexandria database", "space_group": "Cmcm", "cell": {"a": 4.114, "b": 9.715, "c": 6.633}, "sites": [["Sc", "4c", 0, 0.0728, 0.25], ["Cu", "4c", 0, 0.7905, 0.25], ["Al", "8f", 0, 0.3638, 0.0506]]}}, "notes_on_the_results": {"notes": ["The relaxed crystal is itself among the listed phases, one from Alexandria.", "No lower state came from starting with parallel or opposed spins."]}, "run_times": {"relaxation_and_ground_state": ["The learned potential PET-MAD, first guess at the structure, which DFT may not use (8 atoms): 17 s on 4 vCPUs (Intel Xeon).", "r²SCAN single point, 8 runs (8 atoms): from 6 s (240 k-points, light settings) to 15 s (240 k-points, spin-polarised, light settings) on 4 vCPUs (AMD EPYC), summing to 83 s.", "r²SCAN single point, 4 runs (16 atoms, spin-polarised, light settings): from 7 s to 13 s (both of those: 144 k-points) on 16 vCPUs (AMD EPYC), summing to 41 s.", "r²SCAN relaxation, 2 runs (8 atoms): 12 s (288 k-points, 7 steps) and 12 s (750 k-points, 4 steps) on 16 vCPUs (AMD EPYC).", "r²SCAN single point with band energies (8 atoms, 320 k-points, bands at 295 k-points): 8 s on 16 vCPUs (AMD EPYC).", "Together these used 26 vCPU-minutes."]}}